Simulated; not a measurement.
{"formula": "Zr3Pd4Bi4", "space_group": "Pm", "property": "relaxed structure and formation energy", "method": {"name": "r²SCAN", "program": "dft", "known_error": "On compounds other than oxides and halides in our tests, it missed measured formation enthalpies by 0.06 eV per atom and volumes by 1.6% on average. Its competing phases and elements may have used any of our builds. Put on one zero, their energies agreed within 0.13 meV per atom in nine of ten, but about one magnetic run in fifty ended in another state."}, "notes": ["The hull is built from a list of measured and predicted phases of these elements, in the same method. Most of those were relaxed by a learned potential and then loosely by DFT, which in a few left the potential's cell as it was.", "In our tests the cohesive energies of 22 transition metals missed by 0.4 eV per atom on average, and a compound carries its elements' errors in proportion.", "Without spin–orbit coupling, which lowers free atoms of Tl, Pb, Bi and Po, the cohesive energy is too high.", "The states at the Fermi level are averaged over about 0.1 eV.", "A label such as Zr1 counts that element's sites, in the structure's order.", "The formation energy is relative to ω-Zr (lower in r²SCAN than its usual form), fcc Pd (ferromagnetic in r²SCAN, unlike the real metal; the moments lower that metal by about 10 meV per Pd atom) and rhombohedral Bi."], "values": {"formation_energy_eV_per_atom": -0.491, "energy_above_hull_meV_per_atom": 110, "cohesive_energy_eV_per_atom": 4.36, "band_gap_eV": 0.0, "states_at_fermi_level_per_eV_per_atom": 0.3, "unenhanced_sommerfeld_coefficient_mJ_per_K2_per_mol_of_atoms": 0.72, "density_g_per_cm3": 10.21, "volume_Å3_per_atom": 22.69, "magnetic_order": "none", "formation_energy_with_spin_orbit_eV_per_atom": -0.449, "band_gap_with_spin_orbit_eV": 0.0, "states_at_fermi_level_with_spin_orbit_per_eV_per_atom": 0.31, "dimensions_of_bonding": 3, "is_polar": true, "nearest_neighbours_Å": {"Pd–Bi": 2.68, "Zr–Pd": 2.75, "Zr–Bi": 3.02}, "neighbours": {"Zr1": "6 Bi at 3.02 to 3.07 Å, 3 Pd (1 at 3.07 and 2 at 3.27 Å) and 2 Zr at 3.31 and 3.77 Å", "Zr2": "6 Pd (5 at 2.75 to 2.87 and 1 at 3.35 Å), 6 Bi at 3.15 to 3.52 Å and 2 Zr at 3.31 and 3.77 Å", "Zr3": "6 Pd at 2.82 to 3.13 Å and 5 Bi (1 at 3.05, 2 at 3.27 and 2 at 3.29 Å)", "Pd1": "4 Bi (1 at 2.78, 1 at 2.82 and 2 at 2.83 Å), 3 Zr (1 at 2.80 and 2 at 2.97 Å) and 2 Pd at 2.89 Å", "Pd2": "4 Bi (1 at 2.68, 2 at 2.70 and 1 at 2.91 Å) and 4 Zr (1 at 3.07, 2 at 3.13 and 1 at 3.35 Å)", "Pd3": "5 Zr (2 at 2.75, 1 at 2.86 and 2 at 3.27 Å) and 4 Bi (2 at 2.83, 1 at 2.86 and 1 at 3.19 Å)", "Pd4": "3 Zr (1 at 2.82 and 2 at 2.87 Å), 4 Bi (1 at 2.82, 1 at 2.84 and 2 at 2.85 Å) and 2 Pd at 2.89 Å", "Bi1 and Bi3": "4 Pd at 2.78 to 2.91 Å and 4 Zr at 3.04 to 3.42 Å", "Bi2": "4 Pd (1 at 2.68, 1 at 2.82 and 2 at 2.85 Å) and 4 Zr (1 at 3.02, 2 at 3.29 and 1 at 3.52 Å)", "Bi4": "4 Pd (2 at 2.70, 1 at 2.84 and 1 at 3.19 Å) and 5 Zr (1 at 3.05, 2 at 3.07 and 2 at 3.15 Å)"}, "shortest_distances_of_other_pairs_Å": {"Bi–Bi": 3.77}, "lowest_mixture_of_other_formulas": [{"formula": "ZrPd3", "space_group": "P6_3/mmc", "share_of_atoms": 0.485, "formation_energy_eV_per_atom": -0.847, "structure_is_from": "the Materials Project"}, {"formula": "ZrBi2", "space_group": "Pnnm", "share_of_atoms": 0.455, "formation_energy_eV_per_atom": -0.353, "structure_is_from": "the Materials Project"}, {"formula": "Bi", "share_of_atoms": 0.061}], "energy_above_that_mixture_meV_per_atom": 80}, "structure": {"cell": {"a": 7.074, "b": 4.461, "c": 7.914, "beta": 91.9}, "sites": [["Zr", "1a", 0, 0, 0], ["Zr", "1a", 0.4679, 0, 0.013], ["Zr", "1b", 0.5187, 0.5, 0.4582], ["Pd", "1a", 0.3737, 0, 0.6662], ["Pd", "1a", 0.7897, 0, 0.3325], ["Pd", "1b", 0.3018, 0.5, 0.1467], ["Pd", "1b", 0.5823, 0.5, 0.8116], ["Bi", "1a", 0.2011, 0, 0.3454], ["Bi", "1a", 0.7723, 0, 0.6699], ["Bi", "1b", 0.1829, 0.5, 0.7984], ["Bi", "1b", 0.7529, 0.5, 0.1411]], "relaxed_in": "r²SCAN", "before_relaxation": {"source": "a calculated one from the Open Quantum Materials Database", "space_group": "Pm", "cell": {"a": 7.011, "b": 4.449, "c": 7.973, "beta": 92.18}, "sites": [["Zr", "1a", 0, 0, 0], ["Zr", "1a", 0.4662, 0, 0.0326], ["Zr", "1b", 0.5151, 0.5, 0.4571], ["Pd", "1a", 0.3768, 0, 0.68], ["Pd", "1a", 0.7699, 0, 0.3338], ["Pd", "1b", 0.2531, 0.5, 0.1631], ["Pd", "1b", 0.5997, 0.5, 0.8137], ["Bi", "1a", 0.1892, 0, 0.3642], ["Bi", "1a", 0.7801, 0, 0.6688], ["Bi", "1b", 0.192, 0.5, 0.8089], ["Bi", "1b", 0.7586, 0.5, 0.1399]]}}, "notes_on_the_results": {"notes": ["DFT reaches this structure both by itself and after a learned potential has taken the relaxation's first steps. No distortion of lower symmetry was looked for, except any that an order of spins or orbitals brings, so the crystal may be unstable against one.", "The values with spin–orbit coupling rest on a further run, with no atom moved. All the others leave it out. In our tests on four compounds of Pb, formation energies lay 0.12 eV per atom below measured enthalpies on average without the coupling, and 0.03 below with it. The coupling's change in the states at the Fermi level is only rough, above all near a band's edge, since its tetrahedra aren't corrected for the bands' curvature.", "The crystal lies 110 meV per atom above another structure of this formula, one from OQMD in space group I-42m. That structure has a formation energy of −0.601 eV per atom and 24.3 Å³ per atom, and is listed with 11 atoms in its primitive cell. On its own mesh of k-points, that structure's gap is 0.7 eV in r²SCAN (a full calculation, which looks between those k-points, may find it up to 1 eV narrower, or closed).", "No lower state came from starting with parallel or opposed spins. The first, coarse run had moments, which died in the relaxation."]}, "run_times": {"relaxation_and_ground_state": ["The learned potential PET-MAD, first guess at the structure, which DFT may not use (11 atoms): 15 s on 4 vCPUs (AMD EPYC).", "r²SCAN single point, 5 runs (11 atoms): from 18 s (48 k-points, spin-polarised) to 43 s (144 k-points, light settings) on 4 vCPUs, summing to 2.9 min.", "r²SCAN single point, 8 runs: from 12 s (11 atoms, 144 k-points, spin-polarised, light settings) to 59 s (22 atoms, 72 k-points, spin-polarised, light settings) on 16 vCPUs, summing to 4.8 min.", "r²SCAN relaxation, 4 runs (11 atoms, spin-polarised): from 32 s (60 k-points, 7 steps) to 2.3 min (144 k-points, 10 steps) on 16 vCPUs (Intel Xeon), summing to 6.0 min.", "r²SCAN single point with band energies (11 atoms, 180 k-points, bands at 270 k-points): 30 s on 16 vCPUs (AMD EPYC).", "r²SCAN single point with density of states (11 atoms, 105 k-points, 840-point k-mesh for the density of states): 52 s on 16 vCPUs (Intel Xeon).", "r²SCAN+SOC single point with density of states (11 atoms, 105 k-points, 840-point k-mesh for the density of states): 2.6 min on 16 vCPUs (Intel Xeon).", "Together these used 4.2 vCPU-hours."]}}